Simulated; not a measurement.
{"formula": "GaS", "space_group": "P-6m2", "property": "second-order optical susceptibility", "method": {"name": "r²SCAN perturbation theory to third order, for the electrons at low frequency with the ions held, on the structure from r²SCAN+rVV10", "program": "The DFT code, with our own scripts for the figures over directions", "known_error": "In our tests on 17 crystals with gaps over 1.5 eV in r²SCAN, a main entry was typically 15% from the one measured with infrared light and at worst 3 times it, in NaNO₂, and small entries were far rougher."}, "notes": ["The response has local fields but no excitons, and keeps r²SCAN's own gap, which is about 2.0 eV on its k-mesh, though a mesh can miss the band edges.", "d is half of χ⁽²⁾, in Voigt's notation with x along a and z along c. Symmetry, and Kleinman's at low frequency, gives the entries that aren't listed, and all change sign in the inverted crystal.", "A powder's d is Kurtz and Perry's root mean square over orientations, which ignores phase matching. The largest d is a size, without its sign.", "A direction in square brackets is a lattice vector's.", "The remaining notes are on the crystal's structure and ground state.", "The gap in r²SCAN+rVV10 is typically 20 to 30% too narrow, by our tests."], "values": {"powder_d_pm_per_V": 13.5, "largest_d_with_pump_and_harmonic_polarised_alike_pm_per_V": 19.5, "light_polarised_for_that_d": "along [1 −1 0]", "d_pm_per_V": {"d22": -19.5}, "refractive_indices_for_light_polarised": {"across c": 2.531, "along c": 2.214}, "miller_ratio_pm_per_V": 0.114}, "measured": ["Measured on GaS (beta, hexagonal layered, P63/mmc): refractive index 2.79 (single crystal, at 570 nm, in the basal plane, 300 K, optical transmission and reflection).", "Measured on GaS (P63/mmc): refractive index 2.715 (at 633 nm)."], "structure": {"cell": {"a": 3.58, "c": 15.522}, "sites": [["Ga", "2g", 0, 0, 0.0785], ["Ga", "2h", "1/3", "2/3", 0.4215], ["S", "2g", 0, 0, 0.3525], ["S", "2i", "2/3", "1/3", 0.1475]], "relaxed_in": "r²SCAN+rVV10", "starting_structure": "a calculated one from the Alexandria database"}, "ground_state": {"method": "r²SCAN+rVV10", "program": "dft", "energy_above_hull_meV_per_atom": 0, "magnetic_order": "none"}, "notes_on_the_results": {"notes": ["Miller's ratio is the powder's d over the cube of the mean linear susceptibility. The run bounds its own numerical error at 0.03 pm/V in an entry of d."]}, "run_times": {"this_property": ["r²SCAN DFPT Raman tensors and χ⁽²⁾ with their ground state (8 atoms, 98 k-points, 507-point k-mesh for the density and further k-points of its own for the field's response): 2.2 min on 16 vCPUs (Intel Xeon)."]}}